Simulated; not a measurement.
{"material": "Ru(0001) on AlF₃(11−20) (rhombohedral trifluoride structure)", "family": "metal films on oxides and halides", "design": {"metal": "Ru(0001)", "substrate": "AlF3(11-20)"}, "interface": "Ru(0001) on AlF₃(11−20) (rhombohedral trifluoride structure)", "metal_structure": "hcp", "model": "A clean film on a clean face, at 0 K. It is strained to a common cell with at least six of its atoms to a layer, and never to a smaller one or a multiple of that, even where the two lattices match, so it usually meets the face at many different sites. The work of adhesion is the work to part them, or twice the metal's surface energy if that is less. The contact angle follows from it by the Young–Dupré equation.", "method": "r²SCAN+rVV10 with PAW at 450 eV, in the DFT code. The learned potential PET-MAD searched for the face's reconstruction and the film's placing, and DFT relaxed the lowest that it found, with the ceramic's lower half held and the film's outer layers rigid. There is no dipole correction. Each material's crystal and surface energy, and an insulator's band edges, were calculated once beforehand, and aren't among this design's timed runs.", "check_against_measurements": {"summary": "The work of adhesion was compared with published wetting, mostly read at second hand (Harding 1970, Ogino 1973, Li 1992, Gladkikh 2015, and others). Nearly all is of liquid drops, whose works were divided by 0.78, the median ratio of the liquids' measured tensions to the calculated surface energies. On 46 pairs, changes were 0.73 J/m² off, against 0.84 for predicting none, but changes of substrate alone were no better than predicting none, and Fe, Co and Ni on silica came out about 1 J/m² too low. So the least change is supported only for a change of metal. A single contact angle, fitted to all pairs, does better, at 0.60. Pairs that reacted in the laboratory were left out, though some are allowed here, such as Ti on MgO. The angle was not scored, and the height and the barrier are unchecked. Three pairs that were found later, on Y₂O₃ and BaTiO₃, were missed by 0.4 to 0.6 J/m², and leave those figures nearly as they are. Only 16 of the listed crystals were compared, so the rest are unchecked, as are films of Sb, Bi and compounds.", "properties": {"work of adhesion": {"bar": "missed, with an error in a change of 0.73 J/m² where at most 0.45 was allowed, and 73% of signs right where 80% were needed", "least_change_taken_as_resolved": "0.8 J/m²"}}, "failed": {"a work of adhesion's change between two substrates": "an error in a change of 0.68 J/m², against a bar of 0.45 and 0.60 for predicting no change"}}, "work_of_adhesion_J_per_m2": 0.44, "work_to_part_J_per_m2": 0.44, "work_to_part_before_sides_relax_J_per_m2": 0.72, "work_to_part_by_PET_MAD_J_per_m2": 0.1, "given_back_as_sides_relax_J_per_m2": {"film": 0.02, "ceramic": 0.27}, "contact_angle_degrees": 150, "metal_surface_energy_J_per_m2": 3.24, "ceramic_surface_energy_mean_of_both_faces_J_per_m2": 1.27, "first_layer_above_highest_ceramic_atom_angstrom": 2.16, "first_layer_to_nearest_ceramic_atom": {"Ru–F": {"least_angstrom": 2.25, "mean_angstrom": 2.72, "film_atoms": 11, "film_atoms_near_the_least": 4, "near_means_within_angstrom": 0.35}, "Ru–Al": {"least_angstrom": 3.28, "mean_angstrom": 3.59, "film_atoms": 11, "film_atoms_near_the_least": 7, "near_means_within_angstrom": 0.35}}, "in_the_top_angstrom_of_a_cell_of_the_bare_face": "3 F", "area_angstrom2": 69.3, "film_principal_strains": [0.0294, -0.028], "angle_as_laid_between_film_shortest_in_plane_bond_and_face_shortest_repeat_degrees": 13.2, "k_mesh": [4, 3, 1], "electron_barrier_with_HSE06_edges_eV": 2.92, "ceramic_HSE06_gap_on_its_mesh_eV": 10.71, "barrier_range_over_the_middle_atoms_eV": 0.3, "barrier_definition": "The bulk's HSE06 conduction edge, lined up on the electrostatic potential at the slab's middle atoms, less the slab's r²SCAN+rVV10 Fermi level. The range is the span of those atoms' line-ups. That span is between single sites of a thin, relaxed slab, and isn't the mean's error. In 173 test designs the innermost atoms alone moved the mean by at most about 0.25 eV.", "bulk_HSE06_and_r2SCAN_edges_seconds_on_16_CPUs": 45, "crystals": ["AlF₃ is indexed in R-3c, with a = 4.802 Å, c = 12.491 Å, as DFT relaxed it. It started from the Crystallography Open Database's entry 1000467, which PET-MAD relaxed first."], "structure_relaxed_by_PET_MAD": {"cell_angstrom": [[-6.934, 0.0, 0.0], [-0.568, -9.988, 0.0], [0.0, 0.0, 29.676]], "elements": ["F", "F", "F", "F", "F", "F", "Al", "Al", "Al", "Al", "F", "F", "F", "F", "F", "F", "F", "F", "F", "F", "F", "F", "Al", "Al", "Al", "Al", "F", "F", "F", "F", "F", "F", "F", "F", "F", "F", "F", "F", "Al", "Al", "Al", "Al", "F", "F", "F", "F", "F", "F", "F", "F", "F", "F", "F", "F", "Al", "Al", "Al", "Al", "F", "F", "F", "F", "F", "F", "Ru", "Ru", "Ru", "Ru", "Ru", "Ru", "Ru", "Ru", "Ru", "Ru", "Ru", "Ru", "Ru", "Ru", "Ru", "Ru", "Ru", "Ru", "Ru", "Ru", "Ru", "Ru", "Ru", "Ru", "Ru", "Ru", "Ru", "Ru", "Ru", "Ru", "Ru", "Ru", "Ru", "Ru", "Ru", "Ru", "Ru", "Ru", "Ru", "Ru", "Ru", "Ru", "Ru", "Ru"], "positions_angstrom": [[-4.22, -4.122, 5.5], [-4.504, -9.116, 5.5], [-6.466, -0.872, 5.5], [-6.75, -5.866, 5.5], [-2.018, -4.994, 6.392], [-2.302, -9.988, 6.392], [-7.205, -5.051, 6.85], [-6.921, -0.057, 6.85], [-3.765, -4.937, 6.85], [-4.048, -9.931, 6.85], [-5.485, -4.995, 7.476], [-5.201, -0.0, 7.476], [-0.492, -3.464, 7.646], [-0.776, -8.458, 7.646], [-3.259, -1.53, 7.646], [-3.543, -6.525, 7.646], [-0.434, -1.031, 8.249], [-0.717, -6.025, 8.249], [-3.318, -3.963, 8.248], [-3.602, -8.957, 8.248], [-5.343, -2.497, 8.707], [-5.626, -7.491, 8.707], [-3.616, -2.469, 9.167], [-3.899, -7.464, 9.167], [-7.069, -2.525, 9.167], [-7.353, -7.519, 9.167], [-1.876, -2.497, 9.636], [-2.159, -7.491, 9.636], [-6.81, -3.998, 10.129], [-7.094, -8.992, 10.129], [-3.874, -0.996, 10.129], [-4.158, -5.99, 10.129], [-4.003, -3.446, 10.673], [-4.286, -8.447, 10.67], [-6.688, -1.542, 10.668], [-6.974, -6.539, 10.673], [-2.018, -4.986, 11.127], [-1.734, 0.004, 11.128], [-7.208, -5.016, 11.546], [-6.926, -0.027, 11.554], [-3.762, -4.966, 11.545], [-4.044, -9.963, 11.553], [-5.485, -4.996, 12.057], [-5.77, -9.992, 12.056], [-0.558, -3.506, 12.485], [-0.897, -8.531, 12.533], [-3.133, -1.459, 12.534], [-3.468, -6.476, 12.481], [-0.343, -0.952, 13.141], [-0.658, -5.912, 13.135], [-3.385, -4.066, 13.134], [-3.701, -9.037, 13.136], [-5.293, -2.45, 13.305], [-5.675, -7.528, 13.285], [-3.562, -2.478, 13.89], [-3.947, -7.431, 13.858], [-7.022, -2.554, 13.868], [-7.405, -7.5, 13.878], [-1.823, -2.536, 14.404], [-2.212, -7.464, 14.394], [-4.005, -1.72, 15.318], [-4.435, -6.533, 15.179], [-6.532, -3.47, 15.178], [-6.945, -8.211, 15.324], [-6.746, -10.805, 17.841], [-8.721, -12.613, 17.833], [-8.26, -15.348, 17.836], [-7.757, -18.074, 17.787], [-11.198, -11.701, 17.785], [-10.698, -14.448, 17.838], [-10.239, -17.166, 17.835], [-9.196, -9.896, 17.834], [-13.194, -13.536, 17.808], [-12.69, -16.236, 17.811], [-12.221, -18.985, 17.845], [-7.68, -9.561, 19.884], [-9.687, -11.395, 19.872], [-9.203, -14.111, 19.899], [-8.724, -16.85, 19.873], [-12.143, -10.491, 19.89], [-11.68, -13.195, 19.866], [-11.197, -15.934, 19.892], [-10.723, -18.652, 19.899], [-7.211, -12.301, 19.89], [-6.725, -15.022, 19.878], [-13.198, -17.737, 19.877], [-6.721, -10.795, 22.048], [-8.715, -12.611, 22.048], [-8.239, -15.335, 22.048], [-7.764, -18.059, 22.048], [-11.185, -11.703, 22.048], [-10.709, -14.427, 22.048], [-10.234, -17.151, 22.048], [-9.19, -9.887, 22.048], [-13.179, -13.519, 22.048], [-12.703, -16.243, 22.048], [-12.228, -18.967, 22.048], [-7.702, -9.584, 24.176], [-9.697, -11.401, 24.176], [-9.221, -14.125, 24.176], [-8.746, -16.849, 24.176], [-12.166, -10.493, 24.176], [-11.691, -13.217, 24.176], [-11.215, -15.941, 24.176], [-10.74, -18.665, 24.176], [-7.227, -12.309, 24.176], [-6.751, -15.033, 24.176], [-13.21, -17.757, 24.176]]}, "structure_relaxed_by_DFT": {"cell_angstrom": [[-6.934, 0.0, 0.0], [-0.568, -9.988, 0.0], [0.0, 0.0, 29.676]], "elements": ["F", "F", "F", "F", "F", "F", "Al", "Al", "Al", "Al", "F", "F", "F", "F", "F", "F", "F", "F", "F", "F", "F", "F", "Al", "Al", "Al", "Al", "F", "F", "F", "F", "F", "F", "F", "F", "F", "F", "F", "F", "Al", "Al", "Al", "Al", "F", "F", "F", "F", "F", "F", "F", "F", "F", "F", "F", "F", "Al", "Al", "Al", "Al", "F", "F", "F", "F", "F", "F", "Ru", "Ru", "Ru", "Ru", "Ru", "Ru", "Ru", "Ru", "Ru", "Ru", "Ru", "Ru", "Ru", "Ru", "Ru", "Ru", "Ru", "Ru", "Ru", "Ru", "Ru", "Ru", "Ru", "Ru", "Ru", "Ru", "Ru", "Ru", "Ru", "Ru", "Ru", "Ru", "Ru", "Ru", "Ru", "Ru", "Ru", "Ru", "Ru", "Ru", "Ru", "Ru", "Ru", "Ru"], "positions_angstrom": [[-4.22, -4.122, 5.5], [-4.504, -9.116, 5.5], [-6.466, -0.872, 5.5], [-6.75, -5.866, 5.5], [-2.018, -4.994, 6.392], [-2.302, -9.988, 6.392], [-7.205, -5.051, 6.85], [-6.921, -0.057, 6.85], [-3.765, -4.937, 6.85], [-4.048, -9.931, 6.85], [-5.485, -4.995, 7.476], [-5.201, -0.0, 7.476], [-0.492, -3.464, 7.646], [-0.776, -8.458, 7.646], [-3.259, -1.53, 7.646], [-3.543, -6.525, 7.646], [-0.434, -1.031, 8.249], [-0.717, -6.025, 8.249], [-3.318, -3.963, 8.248], [-3.602, -8.957, 8.248], [-5.343, -2.497, 8.707], [-5.626, -7.491, 8.707], [-3.616, -2.469, 9.167], [-3.899, -7.464, 9.167], [-7.069, -2.525, 9.167], [-7.353, -7.519, 9.167], [-1.876, -2.497, 9.636], [-2.159, -7.491, 9.636], [-6.81, -3.998, 10.129], [-7.094, -8.992, 10.129], [-3.874, -0.996, 10.129], [-4.158, -5.99, 10.129], [-3.998, -3.483, 10.632], [-4.286, -8.47, 10.628], [-6.682, -1.519, 10.628], [-6.973, -6.506, 10.633], [-2.017, -4.991, 11.13], [-1.734, -0.001, 11.103], [-7.209, -4.998, 11.584], [-6.936, -0.036, 11.59], [-3.759, -4.989, 11.586], [-4.033, -9.953, 11.592], [-5.484, -4.994, 12.041], [-5.769, -9.989, 12.046], [-0.491, -3.472, 12.481], [-0.916, -8.491, 12.459], [-3.123, -1.501, 12.456], [-3.536, -6.512, 12.484], [-0.335, -1.009, 13.1], [-0.663, -5.959, 13.076], [-3.376, -4.021, 13.077], [-3.7, -8.977, 13.098], [-5.254, -2.432, 13.498], [-5.714, -7.55, 13.47], [-3.508, -2.447, 13.892], [-3.993, -7.402, 13.987], [-6.98, -2.584, 13.983], [-7.457, -7.534, 13.883], [-1.796, -2.633, 14.392], [-2.237, -7.358, 14.395], [-3.713, -1.11, 14.928], [-4.437, -5.985, 14.845], [-6.555, -3.99, 14.869], [-7.217, -8.841, 14.942], [-6.739, -10.889, 17.105], [-8.702, -12.641, 17.117], [-8.232, -15.419, 17.101], [-7.739, -18.147, 17.091], [-11.187, -11.733, 17.088], [-10.668, -14.497, 17.099], [-10.218, -17.23, 17.119], [-9.175, -9.964, 17.129], [-13.183, -13.591, 17.068], [-12.664, -16.307, 17.061], [-12.179, -18.996, 17.096], [-7.663, -9.636, 19.158], [-9.666, -11.447, 19.139], [-9.189, -14.179, 19.153], [-8.695, -16.881, 19.133], [-12.136, -10.524, 19.173], [-11.66, -13.268, 19.116], [-11.177, -15.981, 19.142], [-10.71, -18.711, 19.161], [-7.184, -12.348, 19.133], [-6.718, -15.08, 19.144], [-13.165, -17.799, 19.121], [-6.706, -10.858, 21.275], [-8.7, -12.674, 21.275], [-8.225, -15.398, 21.275], [-7.749, -18.122, 21.275], [-11.17, -11.766, 21.275], [-10.694, -14.49, 21.275], [-10.219, -17.214, 21.275], [-9.176, -9.95, 21.275], [-13.164, -13.582, 21.275], [-12.689, -16.306, 21.275], [-12.213, -19.03, 21.275], [-7.688, -9.648, 23.403], [-9.682, -11.464, 23.403], [-9.206, -14.188, 23.403], [-8.731, -16.912, 23.403], [-12.152, -10.556, 23.403], [-11.676, -13.28, 23.403], [-11.201, -16.004, 23.403], [-10.725, -18.728, 23.403], [-7.212, -12.372, 23.403], [-6.737, -15.096, 23.403], [-13.195, -17.82, 23.403]]}, "run_times": ["search of a film's placings with PET-MAD (108 atoms): 100 s on 16 vCPUs (AMD EPYC).", "r²SCAN+rVV10 relaxation of a slab, 5 runs (44 to 108 atoms): 51 to 1,119 s each on 16 vCPUs (AMD EPYC, Intel Xeon).", "r²SCAN+rVV10 levels of a slab (108 atoms): 65 s on 16 vCPUs (AMD EPYC)."]}